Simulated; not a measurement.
{"formula": "V12GaGe3", "space_group": "Pmmm", "property": "electric field gradients and quadrupole couplings", "method": {"name": "r²SCAN", "program": "dft", "known_error": "In our tests on 74 crystals, none a known magnet or with a U, 83 quadrupole couplings lay typically 10% from the measured ones, but small ones can be far off, and in four salts with nearly degenerate d orbitals Fe's Mössbauer splittings were mostly 1.6 to 3 times too large."}, "notes": ["The gradients are for atoms at rest. Vzz is the tensor's principal value of largest size. A coupling is the size of eQVzz/h, for the isotope's tabulated quadrupole moment Q (Stone, IAEA, INDC(NDS)-0833, 2021). A site's number counts its element's sites in the structure's order.", "The gradients are those of the magnetic state, whose order, uneven filling of the orbitals or slight distortion can give a site a gradient or an asymmetry that the structure's symmetry forbids. Where it makes a site's atoms differ, the largest is given. An NQR line leaves out the hyperfine field of that order, which would split it."], "caution": "Some of these results are doubtful; see the notes after them.", "values": {"sites": {"V1": {"Vzz_1e21_V_per_m2": 1.94, "asymmetry": 0.61, "isotope": "51V", "quadrupole_coupling_size_MHz": 2.45, "highest_NQR_line_MHz": 0.503}, "V2": {"Vzz_1e21_V_per_m2": 1.12, "asymmetry": 0.13, "isotope": "51V", "quadrupole_coupling_size_MHz": 1.41, "highest_NQR_line_MHz": 0.301}, "V3": {"Vzz_1e21_V_per_m2": 2.03, "asymmetry": 0.45, "isotope": "51V", "quadrupole_coupling_size_MHz": 2.55, "highest_NQR_line_MHz": 0.536}, "V4": {"Vzz_1e21_V_per_m2": 0.91, "asymmetry": 0.27, "isotope": "51V", "quadrupole_coupling_size_MHz": 1.14, "highest_NQR_line_MHz": 0.242}, "V5": {"Vzz_1e21_V_per_m2": 1.42, "asymmetry": 0.3, "isotope": "51V", "quadrupole_coupling_size_MHz": 1.79, "highest_NQR_line_MHz": 0.38}, "Ga": {"Vzz_1e21_V_per_m2": -0.33, "asymmetry": 0.78, "Vzz_axis": "along a", "isotope": "69Ga", "quadrupole_coupling_size_MHz": 1.36, "highest_NQR_line_MHz": 0.745}, "Ge1": {"Vzz_1e21_V_per_m2": -0.35, "asymmetry": 0.99, "isotope": "73Ge", "quadrupole_coupling_size_MHz": 1.68, "highest_NQR_line_MHz": 0.256}, "Ge2": {"Vzz_1e21_V_per_m2": -0.03}}}, "structure": {"cell": {"a": 4.739, "b": 4.742, "c": 9.483}, "sites": [["V", "2i", 0.2489, 0, 0], ["V", "2j", 0.2498, 0, 0.5], ["V", "2r", 0, 0.5, 0.1247], ["V", "2r", 0, 0.5, 0.3738], ["V", "4v", 0.5, 0.2496, 0.2512], ["Ga", "1f", 0.5, 0.5, 0], ["Ge", "1h", 0.5, 0.5, 0.5], ["Ge", "2q", 0, 0, 0.2504]], "relaxed_in": "r²SCAN", "starting_structure": "a calculated one from the Alexandria database"}, "ground_state": {"method": "r²SCAN", "program": "dft", "energy_above_hull_meV_per_atom": 14, "magnetic_order": "ferromagnetic"}, "notes_on_the_results": {"notes": ["By Löwdin's projections, Ga's p orbital along the axis of Vzz holds 0.99 electrons, and the two across it 0.99 each on average. These counts move charge from anions to cations, so they compare only between sites with like neighbours, and to about 0.03 electron. In our tests an imbalance of under 0.2 electron followed the gradient poorly.", "At V1, V2, V3, V4, V5, Ge1 and Ge2, a coarser mesh of k-points may change the gradient by up to a quarter, or by 0.04 × 10²¹ V/m² where it is small.", "At Ge2 the asymmetry comes out as 0.28, and 73Ge's coupling and highest NQR line as 0.135 and 0.022 MHz. Only Vzz is given as a value, and it shows only that the gradient is near zero, since in a metal so small a one may be mostly the k-mesh's noise.", "Where the asymmetry is near 1, Vzz's sign and axis say little.", "The remaining notes are on the crystal's structure and ground state.", "DFT often gives a metal weak moments that the real one lacks, so this one's may not be real."]}, "run_times": {"this_property": ["r²SCAN single point with electric field gradients, 2 runs (16 atoms, spin-polarised): 59 s (448 k-points) and 92 s (900 k-points) on 16 vCPUs (AMD EPYC).", "r²SCAN single point (16 atoms, 448 k-points, spin-polarised): 71 s on 16 vCPUs (AMD EPYC).", "Together these used 59 vCPU-minutes."]}}